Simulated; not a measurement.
{"material": "amorphous B₀.₇Al₀.₃O₁.₅ on monolayer WS₂", "family": "amorphous insulators on monolayer channels", "design": {"channel": "WS2", "host": "B", "guest": "Al", "share": 0.3, "nitrogen": 0}, "what": "one cell of amorphous B₀.₇Al₀.₃O₁.₅", "formula": "Al15B35O75", "method": "Quenched from the melt with the learned potential PET-MAD, which also gave the vibrations, and relaxed with its cell in r²SCAN (our DFT code). The gap with vibrations is from one snapshot, so its difference from the gap at rest is noisy. A gap is at Γ. It passes over one filled level for every 20 anions, and up to as many empty ones that are spread over fewer than ten atoms. The optical permittivity is from r²SCAN in VASP.", "check_against_measurements": {"summary": "This method failed its check, against 20 barriers for holes by photoemission on MoS₂ and WS₂ of one or more layers. A change of insulator was 1.31 eV off (root mean square), where 0.5 was allowed and predicting no change gives 1.28. The values were 1.0 eV off, and the worst, one each of TiO₂ and ZnO, 2.5 eV. Three changes of channel on silica were 0.95 eV off, against 0.57. Six conduction edges by internal photoemission were from 0.4 eV too low to 1.4 eV too high. These figures are from before hydrogen was tethered to the anions in the melt. The channel's gap, which the barrier for electrons subtracts, is unchecked, as are the density, the permittivity and the bonds.", "properties": {}}, "caveats": ["By our own rule, a cell is partly crystallised if its cations' strongest Bragg peak is over half a perfect crystal's. Glassy ones have 0.15 to 0.4 of it, and some lie between.", "The hybrid's gaps of these glasses can miss those of real films by about 2 eV either way. Silica's is 9.9 eV against a measured 8.9 (Afanas'ev and Stesmans, 2000)."], "quench_ps": 14.1, "partly_crystallised": false, "density_g_cm3": 2.136, "optical_permittivity_zz": 2.226, "gap_ev": {"r2scan": 5.47, "hse06": 6.628, "dielectric_dependent_pbe0": 9.421, "dielectric_dependent_pbe0_with_vibrations": 9.036}, "cations": {"Al": {"anions_around": 4.467, "median_bond_angstrom": 1.807}, "B": {"anions_around": 3.0, "median_bond_angstrom": 1.37}}, "largest_force_left_ev_angstrom": 0.047, "structure_from_learned_potential": {"lattice_angstrom": [[11.884, 0.0, 0.0], [0.0, 11.884, 0.0], [0.0, 0.0, 11.884]], "sites_fractional": [["B", 0.6625, 0.7119, 0.5459], ["O", 0.7089, 0.5663, 0.4099], ["O", 0.1099, 0.5774, 0.4965], ["O", 0.1015, 0.8333, 0.6079], ["O", 0.3313, 0.4854, 0.828], ["O", 0.9041, 0.5654, 0.2667], ["O", 0.3224, 0.2926, 0.8772], ["B", 0.388, 0.5853, 0.8059], ["O", 0.5975, 0.9103, 0.0684], ["O", 0.3393, 0.4396, 0.2947], ["O", 0.2805, 0.6344, 0.4074], ["O", 0.0653, 0.624, 0.0968], ["O", 0.1253, 0.0545, 0.2515], ["O", 0.931, 0.0367, 0.216], ["B", 0.3105, 0.9722, 0.9979], ["O", 0.2882, 0.081, 0.9903], ["B", 0.0622, 0.5922, 0.9903], ["B", 0.0248, 0.0992, 0.2119], ["B", 0.744, 0.3768, 0.0383], ["B", 0.8155, 0.6482, 0.6616], ["O", 0.5078, 0.1322, 0.9233], ["B", 0.2116, 0.8427, 0.6152], ["B", 0.3095, 0.8083, 0.1252], ["Al", 0.0045, 0.5932, 0.7971], ["B", 0.6489, 0.0033, 0.1123], ["B", 0.8488, 0.0199, 0.51], ["B", 0.0661, 0.5057, 0.5756], ["O", 0.2792, 0.7275, 0.0573], ["O", 0.023, 0.2438, 0.4326], ["Al", 0.6727, 0.0804, 0.3427], ["Al", 0.8019, 0.4843, 0.3284], ["B", 0.6184, 0.1326, 0.9443], ["O", 0.4854, 0.3984, 0.9178], ["O", 0.9817, 0.746, 0.7961], ["B", 0.6757, 0.6887, 0.964], ["B", 0.1622, 0.5995, 0.3964], ["Al", 0.3704, 0.5215, 0.4222], ["O", 0.5352, 0.7935, 0.2182], ["O", 0.9211, 0.1056, 0.5353], ["O", 0.4527, 0.8691, 0.3837], ["B", 0.3099, 0.9452, 0.7913], ["O", 0.0954, 0.0585, 0.4508], ["Al", 0.5028, 0.4316, 0.2536], ["O", 0.6411, 0.6069, 0.8934], ["B", 0.1504, 0.0218, 0.3562], ["O", 0.9706, 0.5302, 0.9407], ["Al", 0.8396, 0.9234, 0.2261], ["O", 0.7852, 0.4698, 0.0883], ["O", 0.5098, 0.5342, 0.3661], ["O", 0.0235, 0.4034, 0.5428], ["B", 0.9688, 0.3478, 0.4581], ["B", 0.2262, 0.4217, 0.2699], ["O", 0.2369, 0.9432, 0.3691], ["Al", 0.0376, 0.6007, 0.2374], ["Al", 0.9205, 0.4321, 0.0416], ["O", 0.3361, 0.7863, 0.2447], ["O", 0.945, 0.956, 0.7403], ["O", 0.8755, 0.9073, 0.5381], ["O", 0.28, 0.8198, 0.5221], ["B", 0.3768, 0.3917, 0.8743], ["O", 0.3383, 0.06, 0.7687], ["O", 0.1143, 0.6996, 0.332], ["B", 0.0199, 0.8129, 0.8881], ["B", 0.5979, 0.5547, 0.7999], ["O", 0.3787, 0.0325, 0.5725], ["O", 0.0353, 0.3956, 0.1198], ["O", 0.6643, 0.4717, 0.7521], ["O", 0.3513, 0.4319, 0.5313], ["B", 0.8098, 0.8429, 0.4549], ["Al", 0.3406, 0.2919, 0.5285], ["O", 0.3226, 0.211, 0.6447], ["O", 0.6964, 0.1621, 0.8672], ["O", 0.4871, 0.4423, 0.1123], ["O", 0.638, 0.3425, 0.0231], ["O", 0.5282, 0.2873, 0.3031], ["B", 0.473, 0.1948, 0.3603], ["O", 0.8786, 0.3824, 0.4026], ["O", 0.9224, 0.1506, 0.8181], ["Al", 0.3564, 0.9399, 0.4667], ["O", 0.5274, 0.0966, 0.364], ["B", 0.0125, 0.1386, 0.4714], ["O", 0.1868, 0.3249, 0.2246], ["O", 0.8355, 0.3133, 0.9898], ["B", 0.6518, 0.2984, 0.2937], ["O", 0.3281, 0.9062, 0.8987], ["O", 0.6997, 0.9949, 0.2216], ["O", 0.8177, 0.8346, 0.1151], ["B", 0.8445, 0.808, 0.0093], ["O", 0.5649, 0.6641, 0.5019], ["B", 0.4466, 0.8215, 0.2825], ["O", 0.7765, 0.7407, 0.9429], ["O", 0.1284, 0.8379, 0.8991], ["Al", 0.369, 0.1585, 0.8976], ["O", 0.6714, 0.408, 0.2709], ["O", 0.8309, 0.3649, 0.7723], ["B", 0.9328, 0.0531, 0.7788], ["O", 0.7199, 0.2142, 0.3092], ["O", 0.8953, 0.7058, 0.6089], ["O", 0.0276, 0.2057, 0.168], ["O", 0.6576, 0.0986, 0.0533], ["O", 0.4947, 0.577, 0.759], ["O", 0.9434, 0.8492, 0.9659], ["O", 0.322, 0.9195, 0.1001], ["O", 0.7034, 0.6654, 0.6434], ["B", 0.778, 0.4619, 0.7561], ["Al", 0.9655, 0.8265, 0.658], ["O", 0.1489, 0.5063, 0.3044], ["B", 0.6006, 0.5869, 0.4242], ["Al", 0.2377, 0.7803, 0.3713], ["O", 0.3401, 0.6848, 0.8248], ["Al", 0.2357, 0.7346, 0.914], ["O", 0.8456, 0.8461, 0.3494], ["O", 0.3744, 0.2178, 0.4099], ["O", 0.8466, 0.5622, 0.7395], ["B", 0.0827, 0.3063, 0.1716], ["O", 0.6094, 0.7109, 0.0565], ["O", 0.7513, 0.0332, 0.4549], ["B", 0.3461, 0.1013, 0.6549], ["B", 0.5346, 0.3983, 0.0198], ["Al", 0.8119, 0.2463, 0.8561], ["O", 0.7105, 0.7975, 0.4892], ["O", 0.0698, 0.534, 0.6847], ["B", 0.5838, 0.805, 0.114], ["O", 0.2689, 0.881, 0.7095], ["O", 0.1306, 0.6204, 0.9035]]}, "structure_after_r2scan": {"lattice_angstrom": [[11.214, -0.048, 0.041], [-0.048, 12.024, -0.044], [0.041, -0.044, 11.432]], "sites_fractional": [["B", 0.6686, 0.7182, 0.5492], ["O", 0.7189, 0.5376, 0.4656], ["O", 0.0911, 0.5682, 0.4951], ["O", 0.1435, 0.8219, 0.5624], ["O", 0.3245, 0.4917, 0.8525], ["O", 0.8934, 0.551, 0.2871], ["O", 0.3048, 0.2985, 0.8975], ["B", 0.3912, 0.5836, 0.8186], ["O", 0.5789, 0.8986, 0.0479], ["O", 0.3404, 0.4527, 0.311], ["O", 0.2768, 0.6431, 0.4314], ["O", 0.0357, 0.6431, 0.1005], ["O", 0.1313, 0.0755, 0.2511], ["O", 0.9291, 0.0527, 0.1955], ["B", 0.3203, 0.9779, 0.0178], ["O", 0.3, 0.0861, 0.0174], ["B", 0.048, 0.6058, 0.9925], ["B", 0.028, 0.1156, 0.2], ["B", 0.7484, 0.3519, 0.0366], ["B", 0.8364, 0.6578, 0.6439], ["O", 0.5053, 0.14, 0.8883], ["B", 0.2544, 0.8512, 0.606], ["B", 0.3167, 0.812, 0.1494], ["Al", 0.0208, 0.5984, 0.7887], ["B", 0.6335, 0.9934, 0.0898], ["B", 0.8109, 0.0079, 0.5121], ["B", 0.0991, 0.4924, 0.5799], ["O", 0.2851, 0.7309, 0.0791], ["O", 0.0336, 0.2171, 0.4527], ["Al", 0.6134, 0.0435, 0.3493], ["Al", 0.8079, 0.4613, 0.3666], ["B", 0.621, 0.1286, 0.9131], ["O", 0.4868, 0.3932, 0.9272], ["O", 0.0076, 0.7542, 0.772], ["B", 0.684, 0.6771, 0.9479], ["B", 0.1568, 0.6079, 0.4008], ["Al", 0.3655, 0.5262, 0.451], ["O", 0.5518, 0.7825, 0.2145], ["O", 0.8787, 0.1025, 0.5278], ["O", 0.4966, 0.9129, 0.3632], ["B", 0.3069, 0.9524, 0.8029], ["O", 0.0515, 0.0248, 0.4374], ["Al", 0.5027, 0.4251, 0.2782], ["O", 0.6643, 0.5824, 0.8857], ["B", 0.1379, 0.0188, 0.3513], ["O", 0.9591, 0.5422, 0.9307], ["Al", 0.8322, 0.942, 0.2064], ["O", 0.7872, 0.4422, 0.0952], ["O", 0.5159, 0.5199, 0.3993], ["O", 0.0996, 0.3754, 0.5392], ["B", 0.0018, 0.3254, 0.4778], ["B", 0.2267, 0.4363, 0.2712], ["O", 0.2326, 0.9484, 0.3715], ["Al", 0.0217, 0.6119, 0.246], ["Al", 0.9238, 0.4292, 0.0225], ["O", 0.3506, 0.7923, 0.2717], ["O", 0.0088, 0.9656, 0.7025], ["O", 0.8653, 0.9027, 0.5334], ["O", 0.3409, 0.8433, 0.5195], ["B", 0.3686, 0.3939, 0.8918], ["O", 0.3022, 0.0677, 0.7814], ["O", 0.1064, 0.7076, 0.3429], ["B", 0.0259, 0.8273, 0.8701], ["B", 0.609, 0.5423, 0.7871], ["O", 0.3384, 0.051, 0.5771], ["O", 0.0558, 0.4032, 0.0886], ["O", 0.6757, 0.4712, 0.718], ["O", 0.3226, 0.4411, 0.5597], ["B", 0.8119, 0.8397, 0.4362], ["Al", 0.2544, 0.3136, 0.5491], ["O", 0.2502, 0.2159, 0.6598], ["O", 0.7086, 0.1582, 0.8366], ["O", 0.4983, 0.4304, 0.1304], ["O", 0.6374, 0.3109, 0.0308], ["O", 0.5039, 0.2855, 0.3367], ["B", 0.4207, 0.2092, 0.3867], ["O", 0.9038, 0.3755, 0.4467], ["O", 0.9482, 0.151, 0.7855], ["Al", 0.3743, 0.9811, 0.4487], ["O", 0.4612, 0.101, 0.3857], ["B", 0.9864, 0.1152, 0.4711], ["O", 0.1927, 0.3379, 0.2234], ["O", 0.8445, 0.3079, 0.9654], ["B", 0.6354, 0.2742, 0.3272], ["O", 0.3384, 0.9158, 0.9121], ["O", 0.6757, 0.9935, 0.2083], ["O", 0.8129, 0.8544, 0.0883], ["B", 0.8388, 0.8264, 0.978], ["O", 0.5643, 0.6607, 0.5248], ["B", 0.4712, 0.8308, 0.286], ["O", 0.782, 0.7403, 0.9195], ["O", 0.1329, 0.8423, 0.9154], ["Al", 0.3569, 0.1651, 0.9034], ["O", 0.6778, 0.3794, 0.3081], ["O", 0.8515, 0.3655, 0.7413], ["B", 0.975, 0.057, 0.7449], ["O", 0.6833, 0.1769, 0.3335], ["O", 0.9211, 0.7055, 0.5792], ["O", 0.031, 0.2203, 0.1531], ["O", 0.6547, 0.081, 0.0217], ["O", 0.4963, 0.5641, 0.7574], ["O", 0.9288, 0.8803, 0.918], ["O", 0.3282, 0.9221, 0.1223], ["O", 0.7223, 0.6975, 0.6538], ["B", 0.7964, 0.4621, 0.7249], ["Al", 0.9943, 0.8281, 0.6258], ["O", 0.1476, 0.5222, 0.2968], ["B", 0.6063, 0.5697, 0.4641], ["Al", 0.2338, 0.791, 0.4038], ["O", 0.3541, 0.6877, 0.8377], ["Al", 0.2451, 0.7402, 0.9301], ["O", 0.8531, 0.8621, 0.3298], ["O", 0.3173, 0.2413, 0.4294], ["O", 0.8673, 0.5637, 0.7131], ["B", 0.0935, 0.3182, 0.1543], ["O", 0.6092, 0.7021, 0.0385], ["O", 0.7009, 0.004, 0.4695], ["B", 0.2964, 0.1144, 0.6625], ["B", 0.5386, 0.3815, 0.0325], ["Al", 0.8288, 0.2445, 0.8243], ["O", 0.7151, 0.7754, 0.4582], ["O", 0.0972, 0.5133, 0.6934], ["B", 0.5847, 0.7956, 0.0998], ["O", 0.2759, 0.8787, 0.7191], ["O", 0.1326, 0.6304, 0.9108]]}, "run_times": ["r²SCAN and HSE06 on the channel in our DFT code, 2 runs (3 to 12 atoms): 22 to 28 s each on 16 vCPUs (AMD EPYC, Intel Xeon).", "melt, quench and vibrations of the glass with PET-MAD, 6 runs (125 atoms): 2,327 to 3,425 s each on 4 vCPUs (AMD EPYC).", "r²SCAN relaxation of the glass in our DFT code, 6 runs (125 atoms): 206 to 721 s each on 16 vCPUs (AMD EPYC, Intel Xeon).", "levels of the glass in our DFT code, once with HSE06 and twice with dielectric-dependent PBE0, 6 runs (125 atoms): 221 to 334 s each on 16 vCPUs (AMD EPYC).", "melt and quench of the film with PET-MAD, 16 runs (152 atoms): 1,236 to 3,386 s each on 4 vCPUs (AMD EPYC, Intel Xeon).", "relaxation of the sheet on the film with PET-MAD and D3, 16 runs (188 atoms): 321 to 999 s each on 4 vCPUs (AMD EPYC, Intel Xeon).", "r²SCAN+rVV10 relaxation of the stack in our DFT code, 16 runs (188 atoms): 51 to 105 s each on 16 vCPUs (AMD EPYC)."]}